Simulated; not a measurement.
{"series": "H between the atoms in BeO, at each charge, as a scatterer of heat", "what_changes": "the charge", "about": "These values are gathered from the members' own records, and the series may have further members that aren't given here. A pair of members is compared in the methods that have both. The methods disagree on it if two put it in opposite orders, each by more than any stated margin, and it's otherwise too close to tell if one is within that margin. Signs are counted likewise. A percentage is null where the mean size is within the margin. Agreement between methods doesn't show that they're right.", "quantities": [{"quantity": "the thermal resistivity that 1e20 defects per cm³ add at 300 K, in m K/kW", "methods_and_checks": ["Each value is from VASP's force constants in that method, our T-matrix for one defect, and phono3py's Boltzmann equation, with our own sum over the three lowest branches. HSE06 and PBEsol take part of their force constants from r²SCAN, so the three aren't independent. Scattering by free carriers is left out, and for dopants that give them the measured added resistivity is typically four times r²SCAN's. For other impurities r²SCAN's is typically off by a factor of 1.6, either way. Both missed our pass mark of 1.5. Defects nearly always lower the conductivity, so the tally of signs says little here."], "members": [{"member": "a charge of +1", "note": "It's rough in every method, for a reason that its own record gives.", "r²SCAN": 3.36, "HSE06": 3.11, "PBEsol": 3.18}, {"member": "a charge of −1", "r²SCAN": 2.54, "HSE06": 2.28, "PBEsol": 2.16}], "agreement": {"all methods": {"on_each_member's_sign": {"agree": 2, "disagree": 0}, "on_each_pair's_order": {"agree": 1, "disagree": 0}}, "HSE06 against r²SCAN": {"on_each_member's_sign": {"agree": 2, "disagree": 0}, "on_each_pair's_order": {"agree": 1, "disagree": 0}, "mean_difference": -0.255, "mean_absolute_difference_as_percent_of_the_mean_size": 8.6, "mean_absolute_difference_in_changes_between_members_as_percent_of_their_mean_size": 1.2}, "PBEsol against r²SCAN": {"on_each_member's_sign": {"agree": 2, "disagree": 0}, "on_each_pair's_order": {"agree": 1, "disagree": 0}, "mean_difference": -0.28, "mean_absolute_difference_as_percent_of_the_mean_size": 9.5, "mean_absolute_difference_in_changes_between_members_as_percent_of_their_mean_size": 24.4}}}, {"quantity": "the fall in the conductivity, as a mean over directions, at 300 K with 1e20 defects per cm³, in per cent", "methods_and_checks": ["Each value is from VASP's force constants in that method, our T-matrix for one defect, and phono3py's Boltzmann equation, with our own sum over the three lowest branches. HSE06 and PBEsol take part of their force constants from r²SCAN, so the three aren't independent. Scattering by free carriers is left out, and for dopants that give them the measured added resistivity is typically four times r²SCAN's. For other impurities r²SCAN's is typically off by a factor of 1.6, either way. Both missed our pass mark of 1.5. Defects nearly always lower the conductivity, so the tally of signs says little here."], "members": [{"member": "a charge of +1", "note": "It's rough in every method, for a reason that its own record gives.", "r²SCAN": 53.9, "HSE06": 54.0, "PBEsol": 53.9}, {"member": "a charge of −1", "r²SCAN": 46.9, "HSE06": 46.3, "PBEsol": 44.2}], "agreement": {"margin": 1.0, "all methods": {"on_each_member's_sign": {"agree": 2, "disagree": 0}, "on_each_pair's_order": {"agree": 1, "disagree": 0}}, "HSE06 against r²SCAN": {"on_each_member's_sign": {"agree": 2, "disagree": 0}, "on_each_pair's_order": {"agree": 1, "disagree": 0}, "mean_difference": -0.25, "mean_absolute_difference_as_percent_of_the_mean_size": 0.7, "mean_absolute_difference_in_changes_between_members_as_percent_of_their_mean_size": 10.0}, "PBEsol against r²SCAN": {"on_each_member's_sign": {"agree": 2, "disagree": 0}, "on_each_pair's_order": {"agree": 1, "disagree": 0}, "mean_difference": -1.35, "mean_absolute_difference_as_percent_of_the_mean_size": 2.7, "mean_absolute_difference_in_changes_between_members_as_percent_of_their_mean_size": 38.6}}}]}